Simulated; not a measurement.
{"formula": "Li3NbO4", "space_group": "P2/c", "property": "point defect", "of": {"defect": "O vacancy", "site": ["O", "4g", 0.257, 0.136, 0.0172]}, "method": {"name": "DD-RSH-CAM supercell at one k-point, with the atoms held where r²SCAN left them after a search in PBEsol, and corrected for its size", "program": "VASP 6.6.1, with our DFT code for the band gap and the permittivities, and pydefect 0.10.1 for the correction", "known_error": "Seven anion vacancies' levels were 0.2 eV from measured ones on average."}, "notes": ["Charges from +2 to −2 were calculated, in a supercell of 96 atoms whose images lie 9.8 Å apart. There, at one mean-value k-point, away from Γ, VASP relaxed twelve defect structures with PBEsol, and then, with r²SCAN, the best at each charge that the defect held. A relaxation stops, often at its first step in the second functional, once it is predicted to gain under 4 meV more in the first or 8 meV in the second, and that gain is counted. One that runs out of steps may have up to 50 meV left. The size correction (after Kumagai and Oba) uses a static permittivity of 15 to 29 by axis. Of two sites it is on the one that is lowest at a charge of +2, by 0.09 eV in PBEsol. Its other charges were started only there, and on another site its levels may differ.", "The remaining notes are on the crystal's structure and ground state.", "In a wide-gap oxide of Ti, V, Nb, Ta, Mo or W, the gap in r²SCAN is typically 0 to 15% below the measured edge of absorption, by our tests."], "caution": "Some of these results are doubtful; see the notes after them.", "values": {"host_band_gap_eV": 7.04, "stable_charges": null, "transition_levels": [{"charges": "+2/+1", "above_valence_band_eV": 4.81, "below_conduction_band_eV": 2.23}, {"charges": "+1/-1", "above_valence_band_eV": null, "below_conduction_band_eV": null}]}, "structure": {"cell": {"a": 5.11, "b": 6.009, "c": 5.109, "beta": 108.78}, "sites": [["Li", "2e", 0, 0.0884, 0.25], ["Li", "2e", 0, 0.6283, 0.25], ["Li", "2f", 0.5, 0.8713, 0.25], ["Nb", "2f", 0.5, 0.3416, 0.25], ["O", "4g", 0.257, 0.136, 0.0172], ["O", "4g", 0.2749, 0.3901, 0.4976]], "relaxed_in": "r²SCAN", "starting_structure": "a calculated one from the Open Quantum Materials Database"}, "ground_state": {"method": "r²SCAN", "program": "our DFT code", "energy_above_hull_meV_per_atom": 6, "magnetic_order": "none"}, "notes_on_the_results": {"notes": ["VASP then ran DD-RSH-CAM on five of the defect's structures and on the perfect cell, with the atoms held. Those are the states that were stable in r²SCAN or might become so, and the hybrid hasn't tested any other charge. The valence-band top is the perfect cell's highest level, moved by r²SCAN's step from its k-point to the true top, and the gap of 7.0 eV is DD-RSH-CAM's by our DFT code. DD-RSH-CAM's share of exact exchange falls from 100% at short range to 26% at long range, which is the inverse of the crystal's electronic permittivity, and is half way between at 0.3 Å. Where a band edge is made of d levels whose shell isn't full, DD-RSH-CAM's gap can be far too wide: by 1 to 3 eV in the monoxides from MnO to NiO (Liu et al., 2020, J. Phys.: Condens. Matter 32, 015502). In our tests it is 0.7 eV too wide in TiO₂, whose shell is empty, and in LiCoO₂, whose cobalt has no moment, it is 6.5 eV where HSE06 gives 4.2.", "The study in r²SCAN has these doubts. At a charge of −1, but for the move of the conduction-band bottom to HSE06's, electrons are bound hardly more deeply than in the perfect crystal, if at all, and may lie on the host. So that charge isn't counted. The closed shell at a charge of 0 came out unstable beside a stable open one, from whose structure it wasn't started. So a lower form or spin of it may have been missed, and its energy and levels aren't settled. Whether a charge more negative than 0 is stable isn't known, since that turns on an energy that this method can't give. The hybrid ran only on its structures, so a level beside a charge of 0 and −1 isn't settled here either.", "A charge of −2 isn't counted, since its last carriers may belong to the host, and stay near the defect only in so small a cell. But it may be a real state of the defect.", "As the Fermi level rises through the gap, the defect's charge seems to go from +2 to +1, then −1, then −2. (+2/+1) lies 4.81 eV above the valence-band top and 2.23 eV below the conduction-band bottom. (+1/−1) isn't settled, and came out 5.31 eV above the valence-band top and 1.73 eV below the conduction-band bottom. It takes more than one electron at once (negative U), and there the charge 0 lies 0.20 eV higher. (−1/−2) isn't settled, and came out 6.40 eV above the valence-band top and 0.64 eV below the conduction-band bottom.", "Counting from the valence-band top, the study from r²SCAN's energies, in HSE06's gap of 5.5 eV, has (+2/+1) at 3.82 eV; (+1/−1) at 4.30 eV. That puts (+2/+1) 1.66 eV and (+1/−1) 1.18 eV below HSE06's conduction-band bottom. Not all of that study's levels are settled.", "At a charge of +2, its nearest Nb (at first 1.88 Å away) moves about 0.45 Å outwards, and its 5 nearest Li (at first 2.06 to 2.13 Å away) move by 0.2 to 0.4 Å outwards. At a charge of +1, with one unpaired electron and 72% of the atoms' spin on one Nb, its nearest Nb (at first 1.88 Å away) moves about 0.25 Å outwards, and its 5 nearest Li (at first 2.06 to 2.13 Å away) move by 0.1 to 0.3 Å outwards. At a charge of −1, with one unpaired electron and 58% of the atoms' spin on one Nb, its nearest Nb (at first 1.88 Å away) moves about 0.25 Å outwards, and its 5 nearest Li (at first 2.06 to 2.13 Å away) move by 0.1 to 0.3 Å outwards. At a charge of −2, its nearest Nb (at first 1.88 Å away) moves about 0.25 Å outwards, and its 5 nearest Li (at first 2.06 to 2.13 Å away) move by up to 0.2 Å outwards.", "At a charge of +1, DD-RSH-CAM leaves a force of 1.4 eV/Å, net of any in the perfect cell, on an atom, so that state might gain up to some tenths of an eV by relaxing.", "The remaining notes are on the crystal's structure and ground state.", "The crystal lies 6 meV per atom above another structure of this formula, a measured one (COD 2009724) in space group I-43m."]}, "run_times": {"this_property": ["Our DFT code, r²SCAN DFPT permittivity and Born charges with their ground state (16 atoms, 60 k-points, further k-points of its own for the field's response): 8 s on 16 vCPUs (AMD EPYC).", "Our DFT code, RPA@r²SCAN dielectric matrix at one q-point with its ground state (16 atoms, 4 k-points, 1,333 empty bands, 150 eV screening cutoff): 22 s on 16 vCPUs (Intel Xeon).", "Our DFT code, DD-RSH-CAM single point (16 atoms, 45 k-points): 35 s on 16 vCPUs (Intel Xeon).", "Our DFT code, DD-RSH-CAM's screened stand-in single point with band energies (16 atoms, 45 k-points, bands at 6 k-points): 62 s on 16 vCPUs (Intel Xeon).", "Our DFT code, r²SCAN single point (16 atoms, 60 k-points): 5 s on 4 vCPUs (Intel Xeon).", "Our DFT code, HSE06 single point with band energies (16 atoms, 45 k-points, bands at 6 k-points): 29 s on 16 vCPUs (AMD EPYC).", "Our DFT code, r²SCAN single point with band energies (16 atoms, 144 k-points, bands at 4 k-points): 9 s on 4 vCPUs (Intel Xeon).", "Our DFT code, r²SCAN DFPT Γ-point phonons, permittivity and Born charges with their ground state (16 atoms, 60 k-points, further k-points of its own for the field's response): 24 s on 16 vCPUs (AMD EPYC).", "pydefect, finite-size charge corrections, 18 runs: 1 to 4 s each on 4 vCPUs, summing to 41 s.", "Its runs, timed or not, include those on the perfect crystal, and the semilocal search for the defect's structures."]}}